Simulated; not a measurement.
{"formula": "SrY2O4", "space_group": "Pnma", "property": "Seebeck coefficient against doping and temperature", "of": {"carriers": "holes"}, "method": {"name": "Boltzmann equation at a constant relaxation time, on HSE06's bands with spin–orbit coupling, as our own script fitted them to its levels and r²SCAN's", "program": "The DFT code and BoltzTraP2 26.3.1", "known_error": "In our only tests with gaps over 1 eV in r²SCAN, on three oxides and TiCoSb, whose gaps reach 2.2 eV, it fell short of all 14 measured coefficients, typically by a third. Our checks add no k-points between the lines that a note describes, so a value can occasionally be off by several times what they show, above all where many bands cross near an edge, as in a supercell."}, "notes": ["Each mass is that of one parabolic band with as many holes and the same conductivity or Seebeck coefficient.", "The values without an axis are for grains of all orientations side by side.", "While one sign of carrier conducts, the coefficient depends on how the relaxation time changes with energy, and not on its length. The second set of values has scattering in proportion to the density of states, which in doped crystals missed measurements by more, nearly always falling short, and sometimes had the wrong sign.", "Doping only moves the Fermi level in the static crystal's bands, which is crude at 10²¹ per cm³. Phonon drag and polarons are left out, and whether the crystal can be so doped or so heated isn't calculated.", "The remaining notes are on the crystal's structure and ground state.", "The gap in r²SCAN is typically 20 to 30% too narrow, by our tests."], "caution": "Some of these results are doubtful; see the notes after them.", "values": {"net_doping_per_cm3": [1e+18, 1e+19, 1e+20, 1e+21], "seebeck_coefficient_microvolt_per_K": {"300 K": [637, 440, 251, 102], "600 K": [747, 549, 353, 171], "900 K": [808, 609, 412, 221]}, "seebeck_coefficient_with_scattering_by_density_of_states_microvolt_per_K": {"300 K": [554, 357, 170, 29], "600 K": [663, 465, 269, 92], "900 K": [729, 530, 333, 145]}, "seebeck_coefficient_by_axis_microvolt_per_K": {"a": {"300 K": [640, 443, 256, 110], "600 K": [745, 547, 351, 164], "900 K": [795, 596, 398, 204]}, "b": {"300 K": [650, 453, 264, 121], "600 K": [778, 580, 384, 204], "900 K": [838, 640, 442, 250]}, "c": {"300 K": [626, 428, 239, 79], "600 K": [724, 525, 329, 145], "900 K": [788, 590, 392, 204]}}, "conductivity_over_relaxation_time_1e18_per_ohm_m_s": {"300 K": [0.0099, 0.099, 0.96, 7.6], "600 K": [0.0067, 0.067, 0.65, 5.5], "900 K": [0.0047, 0.047, 0.46, 4.2]}, "conductivity_over_relaxation_time_by_axis_1e18_per_ohm_m_s": {"a": {"300 K": [0.01, 0.1, 0.98, 8.1], "600 K": [0.007, 0.069, 0.68, 5.8], "900 K": [0.0047, 0.047, 0.46, 4.1]}, "b": {"300 K": [0.0075, 0.075, 0.74, 6.4], "600 K": [0.006, 0.06, 0.6, 5.5], "900 K": [0.0049, 0.049, 0.49, 4.6]}, "c": {"300 K": [0.012, 0.12, 1.2, 8.2], "600 K": [0.007, 0.07, 0.68, 5.3], "900 K": [0.0044, 0.044, 0.43, 3.7]}}, "fermi_level_below_the_valence_band_top_eV": {"300 K": [-0.12, -0.06, 0.0, 0.1], "600 K": [-0.32, -0.2, -0.08, 0.05], "900 K": [-0.55, -0.37, -0.19, 0.0]}, "conductivity_mass_in_electron_masses": {"300 K": [2.8, 2.8, 2.9, 3.7], "600 K": [4.2, 4.2, 4.3, 5.1], "900 K": [6.0, 6.0, 6.1, 6.8]}, "seebeck_mass_in_electron_masses": {"300 K": [3.0, 3.1, 3.2, 3.7], "600 K": [3.6, 3.6, 3.6, 3.7], "900 K": [3.8, 3.8, 3.8, 3.8]}, "highest_power_factor_over_relaxation_time_1e10_W_per_m_K2_s": {"300 K": 8.5, "600 K": 16, "900 K": 20}, "doping_at_that_power_factor_per_cm3": {"300 K": 5e+20, "600 K": 1e+21, "900 K": 1e+21}, "seebeck_coefficient_at_that_power_factor_microvolt_per_K": {"300 K": 136, "600 K": 171, "900 K": 221}, "gap_of_these_bands_eV": 5.31}, "structure": {"cell": {"a": 10.072, "b": 3.409, "c": 11.92}, "sites": [["Sr", "4c", 0.2472, 0.25, 0.1496], ["Y", "4c", 0.0769, 0.25, 0.3879], ["Y", "4c", 0.0771, 0.25, 0.8895], ["O", "4c", 0.075, 0.25, 0.5773], ["O", "4c", 0.2886, 0.25, 0.8249], ["O", "4c", 0.3742, 0.25, 0.5199], ["O", "4c", 0.4853, 0.25, 0.2839]], "relaxed_in": "r²SCAN", "starting_structure": "a measured one from the Crystallography Open Database"}, "ground_state": {"method": "r²SCAN", "program": "dft", "energy_above_hull_meV_per_atom": 0, "magnetic_order": "none"}, "notes_on_the_results": {"notes": ["The bands are r²SCAN's, corrected by a fit to HSE06's own levels at 38 k-points. Near the edges the fit misses a point that is left out of it by about 2 meV, on average.", "The bands have a gap of 5.31 eV, against a gap of 4.29 eV in r²SCAN with spin–orbit coupling.", "Within 0.3 eV of their top, the valence bands have maxima at Γ (one valley), at Γ (one valley, 0.12 eV lower), at Γ (one valley, 0.22 eV lower), at Γ (one valley, 0.26 eV lower) and further off at other points. Valleys with a barrier of under 15 meV between them count as one. Where two bands cross, the interpolation can make the crossing look like a valley.", "The sums count the calculated bands' states within 1.2 eV of the band edges, with BoltzTraP2's limit on the Fermi function's argument (fd._FD_XMAX) set to 60. For the second set, our script finds the mean squared velocity at each energy in bins of 0.005 meV, on up to eight randomly shifted k-meshes.", "BoltzTraP2 interpolated the bands from 405 k-points that symmetry leaves distinct, and misses further points near the edges by about 1 meV. The crystal's lattice planes lie up to 11.9 Å apart, so each k-point near a band edge was put on a line of 16 across the zone, at right angles to those planes. As a check, the sums were repeated with lines of half as many, and with a Fourier series that is smoother from one line to the next, each time with other random shifts. That changes the given tables of Seebeck coefficients and conductivities by 2% or less, with a coefficient's size taken as at least 86 μV/K and at most 500.", "The highest power factor is sought among the dopings of 10¹⁷ to 10²¹ per cm³ that give the coefficient the carriers' own sign, and leave the Fermi level within 0.5 eV of the gap. At 600 and 900 K it is still rising at one of those limits."]}, "run_times": {"this_property": ["r²SCAN+SOC single point with band energies, 9 runs (28 atoms, 24 k-points): from 33 s (bands at 8 k-points) to 2.9 min (bands at 62 k-points) on 16 vCPUs, summing to 11 min.", "Gaussian-process model of a hybrid's correction to the bands, 3 runs: 1 to 2 s each on 4 vCPUs (Intel Xeon), summing to 4 s.", "HSE06+SOC single point with band energies, 5 runs (28 atoms, 12 k-points, bands at 6 k-points, light settings): 1.8 to 2.2 min each on 32 vCPUs (AMD EPYC), summing to 10 min.", "BoltzTraP2, band interpolation and Boltzmann transport, 3 runs (28 atoms, 28 bands): from 30 s (219 irreducible k-points) to 39 s (405 irreducible k-points) on 4 vCPUs (AMD EPYC), summing to 1.8 min.", "BoltzTraP2, band interpolation and search for valleys (28 atoms, 28 bands, 99 irreducible k-points): 3 s on 4 vCPUs (AMD EPYC).", "Together these used 8.7 vCPU-hours."]}}